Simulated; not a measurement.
{"formula": "Ta3NbTe8", "space_group": "R-3m", "property": "magnetic ground state among collinear orders", "method": {"name": "r²SCAN+rVV10", "program": "dft", "known_error": "On metals with no moment on V to Ni or in an f shell in our tests, it told rightly whether a magnet has a net moment or is an antiferromagnet in 4 of 7, gave moments to 7 of 18 that have no magnetic order, and made weak magnets' moments several times too large. Its competing phases and elements may have used any of our builds. Put on one zero, their energies agreed within 0.13 meV per atom in nine of ten, but about one magnetic run in fifty ended in another state."}, "notes": ["The moments are spins alone, and a site's is that within a sphere whose radius is about 0.4 of its atom's shortest bond.", "The values with spin–orbit coupling rest on a further run, with no atom moved and the spins started along c. All the others leave it out."], "caution": "Some of these results are doubtful; see the notes after them.", "values": {"magnetic_order": "antiferromagnetic", "kind_of_order_is_decided_in_this_method": false, "net_moment_μB_per_formula_unit": 0.0, "site_moments_μB": {"Nb": [0.23, -0.23]}, "with_spin_orbit": {"sizes_of_spin_moments_μB": {"Nb": 0.34}}, "without_it_on_the_same_k_points": {"sizes_of_spin_moments_μB": {"Nb": 0.31}}, "list_of_orders": [{"order": "the ground state's order (spins opposed in 2/3 of the Nb–Nb pairs at 7.37 Å)", "energy_meV_per_magnetic_atom": -1.1}, {"order": "no moments", "energy_meV_per_magnetic_atom": 0}]}, "structure": {"cell": {"a": 7.37, "c": 21.108}, "sites": [["Ta", "9d", 0.5, 0, 0.5], ["Nb", "3b", 0, 0, 0.5], ["Te", "6c", 0, 0, 0.2522], ["Te", "18h", 0.166, 0.834, 0.0809]], "relaxed_in": "r²SCAN+rVV10", "starting_structure": "a calculated one from the Alexandria database"}, "ground_state": {"method": "r²SCAN+rVV10", "program": "dft", "energy_above_hull_meV_per_atom": 40}, "notes_on_the_results": {"notes": ["By their coarse meshes of k-points, the list's energies can be several meV off.", "The magnetic order is undecided, since the lowest states are too close to rank with confidence. The values are for one of them. Spins are opposed in 2/3 of the Nb–Nb pairs at 7.37 Å and in 2/3 at 8.22 Å. The spins form alternating (012) layers, 5.5 Å apart. Only some starts reach its moments, and DFT often gives such a metal moments that the real one lacks, so this one's may not be real.", "This is the lowest state found from six collinear starts. The list's distances and energies, per Nb, are from rougher runs with fewer k-points, on the structure relaxed from parallel spins. With the two compared states relaxed and with the full k-points, this state lies 0.9 meV per Nb below the state without moments."]}}